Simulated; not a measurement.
{"formula": "Tl2MgSnO6", "space_group": "R3", "property": "Mössbauer parameters", "of": {"nucleus": "119Sn"}, "method": {"name": "r²SCAN", "program": "dft", "known_error": "In our tests its isomer shifts missed 27 measured ones by 0.12 mm/s on average, and its splittings were typically a quarter off, and too large for tin(II)."}, "notes": ["The parameters are for atoms at rest. Velocities are for the γ ray of 23.87 keV. The splitting has the sign of eQVzz, for the excited level's tabulated quadrupole moment Q of −132 mb (Stone, IAEA, INDC(NDS)-0833, 2021).", "The isomer shift is against CaSnO₃ or SnO₂, from the density at the nucleus by a straight line that is fitted to the measured shifts of 27 sites. How well it ranks similar crystals hasn't been tested.", "Spin–orbit coupling is left out, which can move the gradients at and beside Tl and Sn. In our tests it moved some heavy elements' by next to nothing, and Bi's in Bi₂Se₃ by over half.", "The remaining notes are on the crystal's structure and ground state.", "The gap of an oxide of Zn, Cd, In or tetravalent Sn in r²SCAN is often half the real one."], "values": {"sites": {"Sn": {"isomer_shift_mm_per_s": 0.18, "quadrupole_splitting_mm_per_s": -0.09, "Vzz_1e21_V_per_m2": 1.09, "asymmetry": 0, "Vzz_axis": "along c"}}}, "structure": {"cell": {"a": 5.507, "c": 14.257}, "sites": [["Tl", "3a", 0, 0, 0], ["Tl", "3a", 0, 0, 0.5003], ["Mg", "3a", 0, 0, 0.2248], ["Sn", "3a", 0, 0, 0.7228], ["O", "9b", 0.0573, 0.3472, 0.7949], ["O", "9b", 0.0599, 0.7049, 0.2958]], "relaxed_in": "r²SCAN", "starting_structure": "a calculated one from the Alexandria database"}, "ground_state": {"method": "r²SCAN", "program": "dft", "energy_above_hull_meV_per_atom": 15, "magnetic_order": "none"}, "notes_on_the_results": {"notes": ["By Löwdin's projections, Sn's valence shell holds 0.81 s and 1.47 p electrons, of which the p orbital along the axis of Vzz holds 0.49 electrons, and the two across it 0.49 each on average. These counts move charge from anions to cations, so they compare only between sites with like neighbours, and to about 0.03 electron. In our tests an imbalance of under 0.2 electron followed the gradient poorly. In a few test crystals an s electron was worth about +3.6 mm/s of shift, and a p electron −0.4."]}, "run_times": {"this_property": ["r²SCAN single point with electric field gradients (10 atoms, 7×7×7 k-mesh): 22 s on 4 vCPUs (Intel Xeon).", "r²SCAN single point (10 atoms, 7×7×7 k-mesh): 26 s on 4 vCPUs (Intel Xeon).", "Together these used 3.2 vCPU-minutes."]}}